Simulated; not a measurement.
{"material": "P6₃/mmc Ti₃Al(0001) on P6₃/mmc Ti₂AlC(0001)", "family": "joints between two conductors", "design": {"substrate": "Ti2AlC", "film": "Ti3Al", "fit": 1}, "method": "One abrupt interface between two stoichiometric slabs in vacuum, at 0 K, with the film strained to the substrate. Indices are on the axes of each space group's standard setting. Each crystal was relaxed beforehand in r²SCAN+rVV10 in VASP. The learned potential PET-MAD ranked its faces and endings, and with D3 chose the arrangement, and but for magnetic metals and some other magnets set the film's thinning and inner displacements and each slab's far face, which DFT holds as they are. r²SCAN+rVV10 in our DFT code (PAW, 480 eV, dipole correction) relaxed up to 6 Å on each side of the interface, and the same atoms of each slab alone, for up to three pairs of endings. The values are those of the pair with the highest work of separation less the cost of its two cuts, which is the potential's less what the bare slabs gain in DFT.", "check_against_measurements": {"summary": "The works were compared with published values for 30 pairs. The 6 pairs of solid elements, whose values rest on estimated surface energies, were 0.27 J/m² off (root mean square), but the 24 of a metal on a carbide, nitride or boride, mostly measured as liquid drops and then raised by 28% (the median by which the solid metals' calculated surface energies exceed their liquids' measured surface tensions), were 1.3 J/m² too high on average, and their differences hardly beat predicting none (1.15 against 1.26 J/m²). The work functions of 41 faces, nearly all of elements, were 0.31 eV off, and 0.11 eV too low on average. Works between other compounds, and the distance, are unchecked. About a fifth of the library was added after this comparison: most of its magnets, ordered alloys and semimetals, every crystal of over 24 atoms, and those with Pr, Nd or a noble gas.", "properties": {"work of separation": {"bar": "missed, with an error in a change of 1.18 J/m², against a bar of 0.45 and 1.44 for predicting no change", "least_change_taken_as_resolved": "1.45 J/m²"}, "contact potential": {"bar": "missed, with an error in a change of 0.41 eV, against a bar of 0.30 and 0.82 for predicting no change", "least_change_taken_as_resolved": "0.45 eV"}}}, "warnings": ["Nothing tests how far the two crystals would react in time, or whether this interface could be grown. Other faces, endings or oxygen contents can give very different values."], "substrate": {"formula": "Ti2AlC", "space_group": "P6_3/mmc", "lattice_lengths_A": [3.052, 3.052, 13.682], "face": "(0001)", "cells_in_the_ending": 1, "outer_planes_before_relaxing": "Ti, C at 1.1 Å, Ti at 2.3 Å", "on_the_relaxed_bare_face": "each element's outermost atom lies at a depth of 0.0 Å for Ti, 1.1 Å for C and 4.6 Å for Al", "bare_work_function_eV": 4.82}, "film": {"formula": "Ti3Al", "space_group": "P6_3/mmc", "lattice_lengths_A": [5.74, 5.74, 4.624], "face": "(0001)", "cells_in_the_ending": 1, "outer_planes_before_relaxing": "Ti₃Al, Ti₃Al at 2.3 Å", "on_the_relaxed_bare_face": "each element's outermost atom lies at a depth of 0.0 Å for Al and 0.1 Å for Ti", "note": "The lattice lengths are the unstrained crystal's, and the bare levels the strained film's.", "bare_work_function_eV": 4.46}, "fit": "4 cells of Ti₃Al(0001) on 13 of Ti₂AlC(0001), with [2-1-10] along [7-5-20], in 104.9 Å² and 184 atoms; the film is strained by −4.2% and −4.2% in the plane and +2.2% along its normal", "values": {"work_of_separation_J_per_m2": 4.46, "shortest_distance_across_A": 2.69, "contact_potential_eV": -0.36}, "standard_errors": {}, "definitions": {"work_of_separation_J_per_m2": "The energy to part the interface into two relaxed slabs, with the film still strained.", "shortest_distance_across_A": "The shortest distance between an atom of the substrate and one of the film.", "contact_potential_eV": "The film's work function less the substrate's, on the bare faces that join."}, "search": ["the learned potential PET-MAD, with D3's dispersion, relaxed 32 placings of 2 pairs of endings, and has a work of separation of 4.75 J/m² for this one", "Ti₂AlC ends, before relaxing and in one cell of its face, in Ti, C at 1.1 Å, Ti at 2.3 Å", "Ti₃Al ends, before relaxing and in one cell of its face, in Ti₃Al, Ti₃Al at 2.3 Å"], "other_endings": ["in the same DFT with Ti₂AlC ending in Al, Ti at 2.3 Å, which ranks 0.96 J/m² behind: contact potential +0.18 eV and work of separation 3.53 J/m², with a bare work function of 4.28 eV for Ti₂AlC and Al–Al nearest across (its joined cell's furthest atom, of Al, moved 0.45 Å)"], "bonding": "shortest distance across 2.69 Å (Ti–Ti, the film's atom first); contacts within 1.17 times their covalent radii and 0.7 Å of both atoms' shortest: Ti–Ti 25.7 per nm² at 2.69–3.54 Å, Al–Ti 5.7 per nm² at 2.71–2.92 Å", "structure": {"cell_A": [[-3.052, 10.572, 0.0], [-7.63, -7.929, 0.0], [0.0, 0.0, 38.4]], "symbols": "Al Ti C Ti Al Ti C Ti Al Ti C Ti Al Ti C Ti Al Ti C Ti Al Ti C Ti Al Ti C Ti Al Ti C Ti Al Ti C Ti Al Ti C Ti Al Ti C Ti Al Ti C Ti Al Ti C Ti Al Ti C Ti Al Ti C Ti Al Ti C Ti Al Ti C Ti Al Ti C Ti Al Ti C Ti Al Ti C Ti Al Ti C Ti Al Ti C Ti Al Ti C Ti Al Ti C Ti Al Ti C Ti Al Ti C Ti Ti Ti Ti Al Ti Ti Ti Al Ti Ti Ti Al Ti Ti Ti Al Ti Ti Ti Al Ti Ti Ti Al Ti Ti Ti Al Ti Ti Ti Al Ti Ti Ti Al Ti Ti Ti Al Ti Ti Ti Al Ti Ti Ti Al Ti Ti Ti Al Ti Ti Ti Al Ti Ti Ti Al Ti Ti Ti Al Ti Ti Ti Al Ti Ti Ti Al Ti Ti Ti Al Ti Ti Ti Al", "substrate_atoms": 104, "positions_from_the_learned_potential_A": [[-6.1, -3.53, 7.55], [-4.58, -4.41, 9.78], [-6.1, -5.29, 10.94], [-6.1, -3.52, 12.09], [-4.58, -4.41, 14.34], [-6.1, -3.53, 16.6], [-6.1, -5.29, 17.74], [-4.59, -4.41, 18.9], [-7.62, -0.88, 7.55], [-6.1, -1.76, 9.78], [-7.63, -2.64, 10.94], [-7.63, -0.88, 12.09], [-6.1, -1.76, 14.34], [-7.62, -0.89, 16.59], [-7.63, -2.65, 17.74], [-6.1, -1.77, 18.9], [-9.15, 1.76, 7.55], [-7.63, 0.88, 9.78], [-9.15, -0.0, 10.94], [-9.15, 1.76, 12.09], [-7.63, 0.88, 14.34], [-9.15, 1.75, 16.58], [-9.16, -0.01, 17.71], [-7.64, 0.83, 18.87], [-4.57, -0.88, 7.55], [-3.05, -1.76, 9.78], [-4.58, -2.64, 10.94], [-4.58, -0.88, 12.09], [-3.05, -1.76, 14.34], [-4.57, -0.89, 16.6], [-4.58, -2.65, 17.74], [-3.03, -1.77, 18.89], [-6.1, 1.76, 7.55], [-4.58, 0.88, 9.78], [-6.1, -0.0, 10.94], [-6.1, 1.76, 12.09], [-4.58, 0.88, 14.34], [-6.09, 1.75, 16.61], [-6.09, -0.01, 17.74], [-4.55, 0.86, 18.89], [-7.62, 4.4, 7.55], [-6.1, 3.52, 9.78], [-7.63, 2.64, 10.94], [-7.63, 4.4, 12.09], [-6.1, 3.52, 14.34], [-7.63, 4.39, 16.6], [-7.63, 2.62, 17.74], [-6.13, 3.51, 18.89], [-3.05, 1.76, 7.55], [-1.52, 0.88, 9.78], [-3.05, -0.0, 10.94], [-3.05, 1.76, 12.09], [-1.53, 0.88, 14.34], [-3.05, 1.77, 16.61], [-3.03, 0.0, 17.74], [-1.48, 0.89, 18.87], [-4.57, 4.4, 7.55], [-3.05, 3.52, 9.78], [-4.58, 2.64, 10.94], [-4.58, 4.4, 12.09], [-3.05, 3.52, 14.34], [-4.59, 4.4, 16.61], [-4.57, 2.64, 17.76], [-3.04, 3.56, 18.9], [-6.1, 7.05, 7.55], [-4.58, 6.17, 9.78], [-6.1, 5.29, 10.94], [-6.1, 7.05, 12.09], [-4.58, 6.17, 14.34], [-6.11, 7.04, 16.59], [-6.11, 5.28, 17.74], [-4.61, 6.2, 18.87], [-7.62, -6.17, 7.55], [-9.15, 3.52, 9.78], [-10.68, 2.64, 10.94], [-7.63, -6.17, 12.09], [-9.16, 3.52, 14.34], [-7.63, -6.16, 16.59], [-10.67, 2.64, 17.71], [-9.17, 3.5, 18.88], [-1.52, 4.4, 7.55], [-7.63, -4.41, 9.78], [-1.52, 2.64, 10.94], [-1.52, 4.4, 12.09], [-7.63, -4.41, 14.34], [-1.53, 4.41, 16.6], [-1.52, 2.65, 17.74], [-7.63, -4.4, 18.9], [-3.05, 7.05, 7.55], [-9.15, -1.76, 9.78], [-3.05, 5.29, 10.94], [-3.05, 7.05, 12.09], [-9.16, -1.76, 14.34], [-3.06, 7.04, 16.58], [-3.07, 5.29, 17.74], [-9.16, -1.74, 18.88], [-1.52, -0.88, 7.55], [-3.05, 8.81, 9.78], [-4.58, 7.93, 10.94], [-1.52, -0.88, 12.09], [-3.05, 8.81, 14.34], [-1.52, -0.88, 16.58], [-4.58, 7.93, 17.71], [-3.05, 8.81, 18.84], [-3.0, 3.1, 30.75], [-8.81, -2.94, 30.75], [-8.08, -5.46, 30.75], [-3.83, 5.72, 30.85], [-2.32, 6.16, 28.46], [-4.2, 4.21, 28.46], [-4.95, 6.82, 28.46], [-1.54, 3.52, 28.42], [-3.04, 3.09, 26.08], [-8.79, -2.89, 26.08], [-8.05, -5.49, 26.08], [-3.83, 5.72, 26.08], [-2.26, 6.16, 23.69], [-4.16, 4.21, 23.72], [-4.9, 6.79, 23.72], [-1.53, 3.5, 23.75], [-3.03, 2.96, 21.51], [-8.74, -3.02, 21.39], [-8.03, -5.63, 21.41], [-3.68, 5.66, 21.33], [-4.53, 8.38, 30.75], [-10.34, 2.35, 30.75], [-9.61, -0.18, 30.75], [-2.31, 0.44, 30.85], [-0.79, 0.87, 28.46], [-2.68, -1.08, 28.46], [-3.43, 1.53, 28.46], [-3.06, 8.81, 28.42], [-4.56, 8.38, 26.08], [-10.32, 2.39, 26.08], [-9.57, -0.2, 26.08], [-2.3, 0.44, 26.08], [-0.85, 0.84, 23.71], [-2.7, -1.13, 23.69], [-3.45, 1.49, 23.72], [-3.06, 8.81, 23.73], [-4.55, 8.32, 21.36], [-10.38, 2.41, 21.35], [-9.53, -0.17, 21.36], [-2.44, 0.34, 21.32], [-6.82, -0.87, 30.75], [-5.0, 1.03, 30.75], [-4.26, -1.5, 30.75], [-7.65, 1.76, 30.85], [-6.13, 2.2, 28.46], [-8.02, 0.24, 28.46], [-8.77, 2.85, 28.46], [-5.35, -0.44, 28.42], [-6.85, -0.87, 26.08], [-4.98, 1.07, 26.08], [-4.23, -1.52, 26.08], [-7.64, 1.76, 26.08], [-6.16, 2.23, 23.72], [-8.02, 0.3, 23.71], [-8.8, 2.9, 23.69], [-5.38, -0.44, 23.75], [-6.99, -0.82, 21.41], [-5.11, 1.11, 21.51], [-4.36, -1.52, 21.4], [-7.67, 1.92, 21.32], [-8.34, 4.42, 30.75], [-6.52, 6.31, 30.75], [-5.79, 3.79, 30.75], [-6.12, -3.53, 30.85], [-4.61, -3.09, 28.46], [-6.49, -5.04, 28.46], [-7.24, -2.44, 28.46], [-6.88, 4.84, 28.42], [-8.38, 4.42, 26.08], [-6.5, 6.36, 26.08], [-5.76, 3.76, 26.08], [-6.12, -3.53, 26.08], [-4.62, -3.09, 23.7], [-6.49, -5.03, 23.7], [-7.23, -2.45, 23.7], [-6.86, 4.87, 23.75], [-8.31, 4.52, 21.4], [-6.39, 6.44, 21.42], [-5.66, 3.84, 21.51], [-6.12, -3.53, 21.22]], "relaxed_positions_A": [[-6.1, -3.53, 7.55], [-4.58, -4.41, 9.78], [-6.1, -5.29, 10.94], [-6.1, -3.52, 12.09], [-4.58, -4.41, 14.34], [-6.11, -3.52, 16.63], [-6.11, -5.29, 17.76], [-4.59, -4.41, 18.93], [-7.62, -0.88, 7.55], [-6.1, -1.76, 9.78], [-7.63, -2.64, 10.94], [-7.63, -0.88, 12.09], [-6.1, -1.76, 14.34], [-7.63, -0.89, 16.61], [-7.64, -2.64, 17.76], [-6.1, -1.76, 18.93], [-9.15, 1.76, 7.55], [-7.63, 0.88, 9.78], [-9.15, -0.0, 10.94], [-9.15, 1.76, 12.09], [-7.63, 0.88, 14.34], [-9.16, 1.76, 16.6], [-9.16, -0.01, 17.74], [-7.64, 0.84, 18.9], [-4.57, -0.88, 7.55], [-3.05, -1.76, 9.78], [-4.58, -2.64, 10.94], [-4.58, -0.88, 12.09], [-3.05, -1.76, 14.34], [-4.58, -0.88, 16.61], [-4.58, -2.64, 17.76], [-3.04, -1.75, 18.91], [-6.1, 1.76, 7.55], [-4.58, 0.88, 9.78], [-6.1, -0.0, 10.94], [-6.1, 1.76, 12.09], [-4.58, 0.88, 14.34], [-6.11, 1.76, 16.61], [-6.1, -0.01, 17.75], [-4.57, 0.87, 18.89], [-7.62, 4.4, 7.55], [-6.1, 3.52, 9.78], [-7.63, 2.64, 10.94], [-7.63, 4.4, 12.09], [-6.1, 3.52, 14.34], [-7.64, 4.41, 16.61], [-7.64, 2.63, 17.76], [-6.13, 3.52, 18.89], [-3.05, 1.76, 7.55], [-1.52, 0.88, 9.78], [-3.05, -0.0, 10.94], [-3.05, 1.76, 12.09], [-1.53, 0.88, 14.34], [-3.05, 1.77, 16.61], [-3.04, 0.01, 17.76], [-1.49, 0.89, 18.9], [-4.57, 4.4, 7.55], [-3.05, 3.52, 9.78], [-4.58, 2.64, 10.94], [-4.58, 4.4, 12.09], [-3.05, 3.52, 14.34], [-4.59, 4.41, 16.61], [-4.58, 2.65, 17.75], [-3.05, 3.55, 18.88], [-6.1, 7.05, 7.55], [-4.58, 6.17, 9.78], [-6.1, 5.29, 10.94], [-6.1, 7.05, 12.09], [-4.58, 6.17, 14.34], [-6.12, 7.05, 16.61], [-6.12, 5.29, 17.75], [-4.61, 6.19, 18.9], [-7.62, -6.17, 7.55], [-9.15, 3.52, 9.78], [-10.68, 2.64, 10.94], [-7.63, -6.17, 12.09], [-9.16, 3.52, 14.34], [-7.63, -6.16, 16.61], [-10.68, 2.65, 17.73], [-9.16, 3.51, 18.91], [-1.52, 4.4, 7.55], [-7.63, -4.41, 9.78], [-1.52, 2.64, 10.94], [-1.52, 4.4, 12.09], [-7.63, -4.41, 14.34], [-1.53, 4.41, 16.61], [-1.52, 2.65, 17.75], [-7.64, -4.4, 18.93], [-3.05, 7.05, 7.55], [-9.15, -1.76, 9.78], [-3.05, 5.29, 10.94], [-3.05, 7.05, 12.09], [-9.16, -1.76, 14.34], [-3.06, 7.05, 16.6], [-3.07, 5.3, 17.76], [-9.18, -1.76, 18.91], [-1.52, -0.88, 7.55], [-3.05, 8.81, 9.78], [-4.58, 7.93, 10.94], [-1.52, -0.88, 12.09], [-3.05, 8.81, 14.34], [-1.53, -0.87, 16.6], [-4.59, 7.94, 17.73], [-3.06, 8.81, 18.88], [-2.99, 3.1, 30.8], [-8.8, -2.93, 30.81], [-8.07, -5.46, 30.81], [-3.83, 5.73, 30.91], [-2.31, 6.16, 28.51], [-4.2, 4.21, 28.51], [-4.95, 6.82, 28.51], [-1.53, 3.53, 28.47], [-3.03, 3.1, 26.13], [-8.79, -2.89, 26.13], [-8.04, -5.48, 26.13], [-3.82, 5.73, 26.13], [-2.28, 6.18, 23.75], [-4.18, 4.22, 23.76], [-4.9, 6.8, 23.77], [-1.53, 3.51, 23.8], [-3.0, 3.01, 21.52], [-8.73, -2.98, 21.46], [-8.04, -5.6, 21.48], [-3.68, 5.68, 21.39], [-4.52, 8.39, 30.8], [-10.33, 2.35, 30.81], [-9.6, -0.17, 30.81], [-2.3, 0.44, 30.91], [-0.79, 0.88, 28.51], [-2.67, -1.08, 28.51], [-3.42, 1.53, 28.51], [-3.06, 8.81, 28.47], [-4.56, 8.38, 26.13], [-10.31, 2.4, 26.13], [-9.57, -0.2, 26.13], [-2.3, 0.44, 26.13], [-0.83, 0.84, 23.77], [-2.68, -1.11, 23.75], [-3.43, 1.51, 23.76], [-3.06, 8.81, 23.76], [-4.55, 8.33, 21.4], [-10.37, 2.41, 21.39], [-9.52, -0.16, 21.39], [-2.41, 0.36, 21.39], [-6.81, -0.86, 30.8], [-4.99, 1.03, 30.81], [-4.26, -1.49, 30.81], [-7.64, 1.76, 30.91], [-6.13, 2.2, 28.51], [-8.01, 0.25, 28.51], [-8.76, 2.85, 28.51], [-5.35, -0.44, 28.47], [-6.84, -0.87, 26.13], [-4.97, 1.08, 26.13], [-4.23, -1.52, 26.13], [-7.64, 1.76, 26.13], [-6.15, 2.22, 23.76], [-8.02, 0.3, 23.77], [-8.8, 2.87, 23.75], [-5.37, -0.43, 23.8], [-6.94, -0.81, 21.49], [-5.07, 1.1, 21.52], [-4.33, -1.52, 21.46], [-7.66, 1.91, 21.39], [-8.34, 4.42, 30.8], [-6.52, 6.32, 30.81], [-5.78, 3.79, 30.81], [-6.12, -3.53, 30.91], [-4.6, -3.09, 28.51], [-6.49, -5.04, 28.51], [-7.24, -2.43, 28.51], [-6.87, 4.85, 28.47], [-8.37, 4.42, 26.13], [-6.5, 6.36, 26.13], [-5.75, 3.77, 26.13], [-6.11, -3.52, 26.13], [-4.62, -3.09, 23.74], [-6.48, -5.02, 23.74], [-7.23, -2.45, 23.74], [-6.86, 4.86, 23.8], [-8.32, 4.51, 21.46], [-6.4, 6.41, 21.48], [-5.69, 3.84, 21.53], [-6.11, -3.52, 21.26]], "largest_force_eV_per_A": 0.019}, "run_times": ["structure search with the learned potential PET-MAD and D3 (184 atoms): 306 s on 16 vCPUs (AMD EPYC).", "r²SCAN+rVV10 relaxation of a slab in our DFT code, 5 runs (80 to 184 atoms): 45 to 466 s each on 16 vCPUs (AMD EPYC).", "r²SCAN+rVV10 single point of a slab in our DFT code, 2 runs (184 atoms): 281 to 394 s each on 60 vCPUs (AMD EPYC, Intel Xeon).", "r²SCAN+rVV10 single point of a slab in our DFT code, 3 runs (80 to 104 atoms): 59 to 166 s each on 16 vCPUs (AMD EPYC)."]}